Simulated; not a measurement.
{"what": "The passage of one Hf atom through monolayer GaS with one S vacancy in the upper face.", "series": ["Metals through monolayer GaS with one S vacancy in the upper face (the metal changes)", "Hf through openings in monolayer GaS (the opening changes)", "Hf through sheets with one chalcogen vacancy in the upper face (the sheet changes)"], "method": "Plane-wave PAW DFT in our DFT code, with a smooth cutoff about 360 eV, Gaussian smearing of 0.01 eV, a dipole correction and a search for lower electronic states at each minimum and top. Structures, and every value that names no other method, are from r²SCAN+rVV10 on Γ alone, at its own lattice constant. The values of HSE06+rVV10, rev-vdW-DF2, RPBE are single points at those structures, and not their own minima or saddles. HSE06's rVV10 has our DFT code's own fitted damping. RPBE has no dispersion. Each value under energies includes the change that r²SCAN+rVV10 gave on a Γ-centred 3×3 k-mesh. The periodic cell is neutral, with one guest, and the sheet free-standing, with no substrate, metal film or field. Energies are static, with no zero-point or thermal terms, and with collinear spin and no spin–orbit coupling.", "search": "The learned potential PET-MAD-S 1.6 proposed the structures: it dropped the atom on up to ten spots of each face (or of one, where they're alike) and put it at 16 random places in the sheet, all within 2.7 Å of the defect's middle, and relaxed 10 ways through, of which 3 had their minima relaxed in DFT. The minima and tops given here were then relaxed in r²SCAN+rVV10, with every atom free and the cell fixed, the tops by a climbing elastic band. The atom was also dropped into the widest channel in r²SCAN+rVV10 itself. The path is the lowest over all those hops, which may be joined through copies by symmetry. Hops that looked far lower than the highest weren't climbed. No path was tried on which the atom stays behind in place of one of the sheet's, so a lower route may exist.", "lab_check": "The barriers are unchecked, as we found no measured one for a metal's passage through a known opening. Against related measurements, mostly on supported sheets or bulk crystals, r²SCAN+rVV10 missed two of our marks. Taking a top under the free atom's energy plus 0.3 eV as passable, it gave 4 of 5 reported outcomes (3 of them inferred with DFT's help), but not the only one that was blocked, Au at bilayer silica. For K on graphene it gave a binding 46% (0.46 eV) stronger, and a height just over 7% lower, than those on graphite, against marks of 25% and 7%. It met our marks on 6 bond lengths in graphene's holes (1.2% off on average; 4 are EXAFS fits of N-doped carbon powders) and on adatoms' sites and magnetism (5 of 6 right, but not Co's site).", "known_errors": "The search can miss a lower path or minimum. A second one, with other random starts and twice the effort, moved 5 of 58 random cases' barriers by over 0.1 eV: one down by 0.4 eV (53%), and four up by 8 to 14%. Another learned potential led DFT to a barrier over 0.1 eV lower in 2 of 27 (by 4 to 5%), and to such a deeper minimum in 1 of 28 (by 7% of its binding). Cells about twice as large moved 10 barriers by 0.05 eV on average (1.5% of their mean, but 45% of the smallest), and their binding energies by up to 7%, though the cases that depend most on the k-mesh weren't among them. In 4 cases VASP, on the same structures, differed by up to 0.02 eV in the barrier (at most 8%) and up to 0.13 eV in the binding energy (29% of that one).", "definitions": "A minimum counts if the guest has pulled none of the sheet's atoms from its place and lies within 3.5 Å of the defect's axis, or else only where no other was found. A landing is the lowest such one that an atom dropped from that side relaxed into, which can lie within the sheet, or at which the proposed paths stopped at over 2.8 Å from the middle on that side, if the way from there has the same top. A barrier is the path's top over that landing, so it leaves out the energy to get away again afterwards. The binding energy is the free atom's and the empty sheet's, less that of the deepest minimum that counts, which needn't lie on the path. A height is over the sheet's middle plane, as that lies about the atom. The solid metal is hcp Hf. An atom is out of its place if it has lost over half of its bonds or, except at a landing, if the guest has taken its site. Such exchanges weren't searched for, and can lie much deeper.", "empty_sheet": {"cell": "Ga32S31", "unstrained_lattice_constant_A": 3.577, "faces_are_alike": false, "widest_straight_channel_radius_to_the_nuclei_A": 1.96, "cell_moment_muB": {"r²SCAN+rVV10": 0.0, "HSE06+rVV10": 0.0, "rev-vdW-DF2": 0.0, "RPBE": 0.0}, "highest_filled_and_lowest_empty_level_from_the_upper_vacuum_eV": {"r²SCAN+rVV10": [-6.12, -4.05], "HSE06+rVV10": [-6.36, -3.89]}, "about": "This is the lowest form that was found from starts near the plain cut. One whose atoms have hopped to other sites could be lower.", "largest_move_as_the_opening_relaxed_A": 0.27}, "free_atom_moment_muB": {"r²SCAN+rVV10": 2.0, "HSE06+rVV10": 2.0, "rev-vdW-DF2": 2.0, "RPBE": 2.0}, "outcome": "A trap lies on the path, out of which the atom has to climb about 3.9 eV in r²SCAN+rVV10, more than the barrier from above. On the way from below the atom meets a trap, out of which it has to climb about 2.4 eV in r²SCAN+rVV10, more than the barrier from that side. In r²SCAN+rVV10 the cell's moment is 0 μB at the upper landing and 2 at the top, so the barrier assumes that the spin changes freely on the way. In r²SCAN+rVV10 the opening holds the atom 4.1 eV more tightly than the perfect sheet does, so getting away costs more than passing.", "energies": {"barrier_from_above_eV": {"r²SCAN+rVV10": 2.17, "HSE06+rVV10": 2.25, "rev-vdW-DF2": 2.07, "RPBE": 2.04}, "barrier_from_below_eV": {"r²SCAN+rVV10": 0.09, "HSE06+rVV10": 0.12, "rev-vdW-DF2": 0.18, "RPBE": 0.18}, "binding_energy_eV": {"r²SCAN+rVV10": 5.26, "HSE06+rVV10": 5.2, "rev-vdW-DF2": 5.1, "RPBE": 4.38}, "top_over_the_free_atom_eV": {"r²SCAN+rVV10": -2.49, "HSE06+rVV10": -2.36, "rev-vdW-DF2": -2.44, "RPBE": -1.75}, "top_over_the_deepest_minimum_eV": {"r²SCAN+rVV10": 2.78, "HSE06+rVV10": 2.84, "rev-vdW-DF2": 2.66, "RPBE": 2.63}, "deepest_minimum_over_the_solid_metal_eV": {"r²SCAN+rVV10": 1.42}, "top_over_the_solid_metal_eV": {"r²SCAN+rVV10": 4.2}, "deepest_minimum_over_an_adatom_on_the_perfect_sheet_eV": {"r²SCAN+rVV10": -4.13, "HSE06+rVV10": -4.27, "rev-vdW-DF2": -3.91, "RPBE": -3.77}, "top_over_an_adatom_on_the_perfect_sheet_eV": {"r²SCAN+rVV10": -1.35, "HSE06+rVV10": -1.43, "rev-vdW-DF2": -1.26, "RPBE": -1.14}}, "agreement": {"barrier_from_above": "The 4 functionals span 0.21 eV (10% of r²SCAN+rVV10's value), and agree on the sign.", "binding_energy": "The 4 functionals span 0.88 eV (17% of r²SCAN+rVV10's value), and agree on the sign.", "top_over_the_free_atom": "The 4 functionals span 0.74 eV (30% of r²SCAN+rVV10's value), and agree on the sign."}, "landing_from_above": {"height_A": 2.88, "nearest_neighbours_A": {"S": [2.58, 2.58], "Ga": [2.58, 2.58, 2.87]}, "guest_hirshfeld_moment_muB": 0.0, "guest_bader_charge_e": 1.39, "largest_move_of_a_sheet_atom_A": 0.53, "cell_moment_muB": {"r²SCAN+rVV10": 0.0, "HSE06+rVV10": 0.0, "rev-vdW-DF2": 0.0, "RPBE": 0.0}, "highest_filled_and_lowest_empty_level_from_the_upper_vacuum_eV": {"r²SCAN+rVV10": [-5.18, -3.9], "HSE06+rVV10": [-5.43, -3.7]}}, "landing_from_below": {"height_A": -3.82, "nearest_neighbours_A": {"S": [2.39, 2.52, 2.52]}, "guest_hirshfeld_moment_muB": 1.58, "guest_bader_charge_e": 1.3, "sheet_bonds_made": ["Ga–Ga from 3.12 to 2.54 Å", "Ga–Ga from 3.12 to 2.53 Å"], "largest_move_of_a_sheet_atom_A": 0.64, "cell_moment_muB": {"r²SCAN+rVV10": 2.0, "HSE06+rVV10": 2.0, "rev-vdW-DF2": 2.0, "RPBE": 2.0}, "highest_filled_and_lowest_empty_level_from_the_upper_vacuum_eV": {"r²SCAN+rVV10": [-4.95, -4.19], "HSE06+rVV10": [-5.28, -3.96]}}, "deepest_minimum": {"height_A": 0.13, "nearest_neighbours_A": {"Ga": [2.58, 2.58, 2.58, 2.64, 2.64, 2.64], "S": [2.72]}, "guest_hirshfeld_moment_muB": 0.0, "guest_bader_charge_e": 1.33, "sheet_bonds_opened": ["Ga–Ga from 2.47 to 3.18 Å", "Ga–Ga from 2.47 to 3.18 Å", "Ga–Ga from 2.47 to 3.18 Å"], "largest_move_of_a_sheet_atom_A": 0.49, "cell_moment_muB": {"r²SCAN+rVV10": 0.0, "HSE06+rVV10": 0.0, "rev-vdW-DF2": 0.0, "RPBE": 0.0}, "highest_filled_and_lowest_empty_level_from_the_upper_vacuum_eV": {"r²SCAN+rVV10": [-5.8, -4.15], "HSE06+rVV10": [-6.06, -4.04]}}, "top_of_the_path": {"height_A": -3.69, "nearest_neighbours_A": {"S": [2.4, 2.46, 2.56], "Ga": [3.16]}, "guest_hirshfeld_moment_muB": 1.53, "guest_bader_charge_e": 1.31, "sheet_bonds_made": ["Ga–Ga from 3.12 to 2.54 Å", "Ga–Ga from 3.12 to 2.52 Å"], "largest_move_of_a_sheet_atom_A": 0.65, "cell_moment_muB": {"r²SCAN+rVV10": 2.0, "HSE06+rVV10": 2.0, "rev-vdW-DF2": 2.0, "RPBE": 2.0}, "highest_filled_and_lowest_empty_level_from_the_upper_vacuum_eV": {"r²SCAN+rVV10": [-4.9, -4.25], "HSE06+rVV10": [-5.18, -4.02]}, "energy_of_bending_the_sheet_alone_eV": 2.35}, "lower_minimum_with_an_atom_of_the_sheet_out_of_its_place": {"under_the_deepest_that_counts_eV": 1.13, "height_A": -1.46, "from_the_axis_A": 2.19, "nearest_neighbours_A": {"S": [2.4, 2.4, 2.44], "Ga": [2.58, 2.93]}, "sheet_bonds_opened": ["Ga–S from 2.33 to 4.72 Å", "Ga–S from 2.33 to 4.72 Å"], "sheet_bonds_made": ["Ga–Ga from 4.11 to 2.39 Å", "Ga–Ga from 4.12 to 2.39 Å"]}, "path": {"about": "From above to below, in r²SCAN+rVV10, without the finer mesh. Energies count from the landing from above, and the images' include the smearing's entropy.", "steps": [{"minimum_eV": 0.0, "height_A": 2.88, "nearest_neighbours_A": {"S": [2.58, 2.58], "Ga": [2.58, 2.58, 2.87]}}, {"hop": "climbed", "top_eV": 0.69, "images_height_A": [2.88, 2.63, 1.98, 1.4, 1.43, 1.73, 1.66, 1.66], "images_eV": [0.0, 0.7, 0.28, 0.18, 0.39, 0.59, 0.23, -0.51], "images_cell_moment_muB": [0, 0, 0, 0, 0, 0, 0, 0], "its_dips_relaxed": [{"minimum_eV": 0.17, "height_A": 1.4, "nearest_neighbours_A": {"Ga": [2.51, 2.71, 2.86, 2.89, 3.08], "S": [2.61, 2.62, 2.88]}}]}, {"minimum_eV": -0.51, "height_A": 1.66, "nearest_neighbours_A": {"S": [2.42, 2.42], "Ga": [2.51, 2.6]}}, {"hop": "climbed", "top_eV": 0.53, "images_height_A": [1.66, 1.65, 1.87, 1.7, 1.38, 1.31, 1.36], "images_eV": [-0.51, -0.28, 0.33, 0.53, 0.35, 0.37, 0.35], "images_cell_moment_muB": [0, 0, 0, 0, 0, 0, 0]}, {"minimum_eV": 0.35, "height_A": 1.36, "nearest_neighbours_A": {"S": [2.55, 2.74], "Ga": [2.63, 2.72, 2.72, 2.76, 3.14]}}, {"hop": "climbed", "top_eV": 0.58, "images_height_A": [1.36, 1.36, 1.1, 0.42, 0.32, 0.13], "images_eV": [0.35, 0.24, 0.53, -0.22, 0.58, -0.62], "images_cell_moment_muB": [0, 0, 0, 0, 0, 0], "its_dips_relaxed": [{"minimum_eV": 0.17, "height_A": 1.4, "nearest_neighbours_A": {"Ga": [2.51, 2.71, 2.86, 2.9, 3.06], "S": [2.61, 2.63, 2.88]}}, {"minimum_eV": -0.27, "height_A": 0.39, "nearest_neighbours_A": {"S": [2.53, 2.69], "Ga": [2.56, 2.6, 2.71, 2.85, 2.89, 2.9]}}]}, {"minimum_eV": -0.62, "height_A": 0.13, "nearest_neighbours_A": {"Ga": [2.58, 2.58, 2.58, 2.64, 2.64, 2.64], "S": [2.72]}}, {"hop": "climbed", "top_eV": 0.65, "images_height_A": [0.13, -0.19, -0.65, -1.06, -1.46, -1.49, -1.56, -1.62, -1.62], "images_eV": [-0.62, 0.54, 0.65, 0.31, -1.15, -1.72, -1.3, -0.75, -0.77], "images_cell_moment_muB": [0, 0, 0, 0, 0, 0, 0, 0, 0], "its_dips_relaxed": [{"minimum_eV": -1.74, "height_A": -1.49, "nearest_neighbours_A": {"S": [2.4, 2.4, 2.44], "Ga": [2.58, 2.93]}}]}, {"minimum_eV": -0.77, "height_A": -1.62, "nearest_neighbours_A": {"S": [2.39, 2.39, 2.44], "Ga": [2.65]}}, {"hop": "not climbed, as it looked far lower than the highest"}, {"minimum_eV": -1.74, "height_A": -1.46, "nearest_neighbours_A": {"S": [2.4, 2.4, 2.44], "Ga": [2.58, 2.93]}}, {"hop": "climbed", "top_eV": 2.14, "images_height_A": [-1.46, -1.79, -2.72, -3.08, -3.23, -2.92, -3.69, -3.82], "images_eV": [-1.74, -0.92, -0.49, 0.45, 1.27, 1.13, 2.14, 2.07], "images_cell_moment_muB": [0.0, 0.0, 0.0, 0.0, 0.0, 0.0, 2.0, 2.0], "its_dips_relaxed": [{"minimum_eV": 0.1, "height_A": -2.93, "nearest_neighbours_A": {"S": [2.28, 2.58, 2.59], "Ga": [2.63, 2.64, 3.12]}}]}, {"minimum_eV": 2.07, "height_A": -3.82, "nearest_neighbours_A": {"S": [2.39, 2.52, 2.52]}}], "crosses_this_far_from_the_axis_A": 0.0}, "structures": {"about": "Cartesian positions in Å, from r²SCAN+rVV10, of the guest and of 24 of the sheet's atoms about its way.", "cell": [[14.308, 0.0, 0.0], [-7.154, 12.391, 0.0], [0.0, 0.0, 19.0]], "empty": ["Ga -1.56 0.90 1.17", "Ga -1.74 1.00 -1.29", "S 0.00 0.00 -2.47", "S -1.74 2.99 2.26", "S -1.79 3.10 -2.29", "Ga 0.00 -1.80 1.17", "Ga 0.00 -2.01 -1.29", "S 1.72 -3.00 2.26", "S 1.79 -3.10 -2.29", "Ga 1.56 0.90 1.17", "Ga 1.74 1.00 -1.29", "S 3.46 0.01 2.26", "S 3.58 0.00 -2.29", "Ga 0.00 4.12 1.22", "Ga 0.00 4.14 -1.22", "S 1.74 2.99 2.26", "S 1.79 3.10 -2.29", "Ga 3.57 -2.06 1.22", "Ga 3.59 -2.07 -1.22", "Ga 3.56 4.09 1.24", "S -3.46 0.01 2.26", "S -3.58 0.00 -2.29", "S -1.72 -3.00 2.26", "S -1.79 -3.10 -2.29"], "landing_from_above": ["Hf 0.00 1.10 2.76", "Ga -1.77 0.82 0.90", "Ga -1.86 1.03 -1.49", "S 0.00 -0.02 -2.41", "S -1.68 3.04 2.42", "S -1.79 3.16 -2.40", "Ga 0.00 -1.53 1.62", "Ga 0.00 -1.92 -0.95", "S 1.80 -3.06 2.32", "S 1.73 -3.05 -2.14", "Ga 1.77 0.82 0.90", "Ga 1.86 1.03 -1.49", "S 3.54 0.03 2.24", "S 3.66 -0.06 -2.46", "Ga 0.00 4.15 1.23", "Ga 0.00 4.10 -1.24", "S 1.68 3.04 2.43", "S 1.79 3.16 -2.40", "Ga 3.58 -2.07 1.23", "Ga 3.59 -2.05 -1.22", "Ga 3.57 4.07 1.23", "S -3.55 0.03 2.24", "S -3.66 -0.06 -2.46", "S -1.80 -3.05 2.32", "S -1.73 -3.05 -2.14"], "landing_from_below": ["Hf -0.02 1.97 -3.80", "Ga -1.73 0.64 1.35", "Ga -1.92 1.05 -1.12", "S 0.02 0.08 -2.34", "S -1.78 2.90 2.25", "S -1.70 3.17 -2.36", "Ga 0.04 -1.18 1.27", "Ga 0.00 -2.09 -1.01", "S 1.72 -2.97 2.25", "S 1.76 -3.05 -2.22", "Ga 1.76 0.68 1.29", "Ga 1.98 1.09 -1.17", "S 3.72 -0.02 2.34", "S 3.62 -0.02 -2.42", "Ga 0.00 4.01 1.31", "Ga 0.01 4.24 -1.12", "S 1.78 2.89 2.25", "S 1.69 3.19 -2.41", "Ga 3.58 -2.08 1.27", "Ga 3.59 -2.03 -1.19", "Ga 3.52 4.04 1.21", "S -3.71 -0.04 2.35", "S -3.59 -0.02 -2.38", "S -1.76 -3.03 2.26", "S -1.76 -3.06 -2.20"], "deepest_minimum": ["Hf 0.00 0.00 -0.03", "Ga -1.71 0.98 1.63", "Ga -1.87 1.08 -1.54", "S 0.00 0.00 -2.75", "S -1.81 3.18 2.43", "S -1.81 3.20 -2.43", "Ga 0.00 -1.97 1.63", "Ga 0.00 -2.16 -1.55", "S 1.84 -3.16 2.43", "S 1.86 -3.17 -2.43", "Ga 1.71 0.99 1.63", "Ga 1.87 1.08 -1.54", "S 3.66 -0.02 2.43", "S 3.68 -0.03 -2.43", "Ga 0.00 4.07 1.26", "Ga 0.00 4.08 -1.23", "S 1.81 3.18 2.43", "S 1.81 3.20 -2.43", "Ga 3.52 -2.03 1.26", "Ga 3.53 -2.04 -1.23", "Ga 3.56 4.12 1.23", "S -3.66 -0.02 2.43", "S -3.68 -0.03 -2.43", "S -1.84 -3.16 2.43", "S -1.87 -3.17 -2.43"], "top_of_the_path": ["Hf 0.17 2.00 -3.69", "Ga -1.72 0.61 1.38", "Ga -1.94 0.99 -1.09", "S -0.05 0.03 -2.34", "S -1.77 2.90 2.22", "S -1.69 3.10 -2.31", "Ga 0.09 -1.17 1.26", "Ga -0.01 -2.09 -1.01", "S 1.70 -2.94 2.25", "S 1.75 -3.05 -2.23", "Ga 1.78 0.70 1.21", "Ga 1.96 1.10 -1.24", "S 3.71 0.00 2.31", "S 3.62 -0.02 -2.44", "Ga 0.01 4.00 1.27", "Ga 0.02 4.25 -1.16", "S 1.78 2.89 2.22", "S 1.81 3.34 -2.44", "Ga 3.57 -2.07 1.26", "Ga 3.58 -2.02 -1.20", "Ga 3.54 4.05 1.24", "S -3.71 -0.06 2.37", "S -3.61 -0.04 -2.37", "S -1.78 -3.05 2.29", "S -1.77 -3.07 -2.19"]}, "run_times": ["relaxation with r²SCAN+rVV10 in our DFT code (4 atoms): 8 s on 8 vCPUs (AMD EPYC).", "starting structures, relaxed by the learned potential PET-MAD-S 1.6 (63 atoms): 28 s on 4 vCPUs (AMD EPYC).", "r²SCAN+rVV10 relaxations in our DFT code, with searches for lower electronic states, 53 runs (63 to 64 atoms): 27 to 843 s each on 16 vCPUs (AMD EPYC, AMD EPYC 9755, Intel Xeon, Intel Xeon 6975P-C).", "a search for resting places and paths, by the learned potential PET-MAD-S 1.6 (64 atoms): 2,228 s on 8 vCPUs (AMD EPYC).", "r²SCAN+rVV10 climbing elastic band in our DFT code, with a search for lower electronic states at its top, 20 runs (64 atoms): 350 to 1,857 s each on 16 vCPUs (AMD EPYC, AMD EPYC 9755, Intel Xeon).", "single points in our DFT code, with searches for lower electronic states, by r²SCAN+rVV10, rev-vdW-DF2, RPBE, 6 runs (1 to 64 atoms): 107 to 945 s each on 16 vCPUs (AMD EPYC, Intel Xeon).", "HSE06+rVV10 single point in our DFT code, started from r²SCAN+rVV10's, with searches for lower electronic states, 5 runs (1 to 64 atoms): 18 to 38 s each on one H100.", "single points in our DFT code, with searches for lower electronic states, by r²SCAN+rVV10 (63 atoms): 74 s on 16 vCPUs (Intel Xeon).", "HSE06+rVV10 single point in our DFT code, started from r²SCAN+rVV10's, with searches for lower electronic states (63 atoms): 15 s on one H200.", "r²SCAN+rVV10 relaxation of the solid metal in our DFT code (2 atoms): 23 s on 8 vCPUs (AMD EPYC)."]}